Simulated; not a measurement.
{"formula": "BaMg11Zn", "space_group": "C2/m", "property": "relaxed structure and formation energy", "method": {"name": "r²SCAN", "program": "dft", "known_error": "On alloys and other crystals with few anions or none in our tests, it missed measured formation enthalpies by 0.05 eV per atom and volumes by 1.5% on average. Its competing phases and elements may have used any of our builds. Put on one zero, their energies agreed within 0.13 meV per atom in nine of ten, but about one magnetic run in fifty ended in another state."}, "notes": ["A learned potential took the relaxation's first steps, and DFT finished it. No distortion of lower symmetry was looked for, except any that an order of spins or orbitals brings, so the crystal may be unstable against one.", "The hull is built from a list of measured and predicted phases of these elements, in the same method. Most of those were relaxed by a learned potential and then loosely by DFT, which in a few left the potential's cell as it was.", "The states at the Fermi level are averaged over about 0.1 eV.", "A label such as Mg1 counts that element's sites, in the structure's order.", "The formation energy is relative to bcc Ba, hcp Mg and hcp Zn.", "Our list of phases has no other structure of this formula, so none was compared."], "values": {"formation_energy_eV_per_atom": -0.059, "energy_above_hull_meV_per_atom": 19, "cohesive_energy_eV_per_atom": 1.78, "band_gap_eV": 0.0, "states_at_fermi_level_per_eV_per_atom": 0.37, "unenhanced_sommerfeld_coefficient_mJ_per_K2_per_mol_of_atoms": 0.87, "density_g_per_cm3": 2.46, "volume_Å3_per_atom": 24.41, "magnetic_order": "none", "dimensions_of_bonding": 3, "is_polar": false, "nearest_neighbours_Å": {"Mg–Zn": 2.88, "Mg–Mg": 2.89, "Ba–Mg": 3.71}, "neighbours": {"Ba": "18 Mg at 3.71 to 3.97 Å and 2 Zn at 4.02 Å", "Mg1": "2 Zn at 2.89 Å, 8 Mg (4 at 3.01 and 4 at 3.13 Å) and 2 Ba at 3.94 Å [icosahedron]", "Mg2": "10 Mg at 2.89 to 3.24 Å and 2 Ba at 3.97 Å [icosahedron]", "Mg3": "1 Zn at 2.88 Å, 9 Mg at 3.01 to 3.41 Å and 2 Ba at 3.71 and 3.74 Å [distorted icosahedron]", "Mg4": "12 Mg at 3.01 to 3.68 Å, 1 Zn at 3.20 Å and 1 Ba at 3.73 Å", "Zn": "10 Mg (4 at 2.88, 2 at 2.89 and 4 at 3.20 Å) and 2 Ba at 4.02 Å [icosahedron]"}, "lowest_mixture_of_other_formulas": [{"formula": "BaMg11", "space_group": "I4_1/amd", "share_of_atoms": 0.462, "formation_energy_eV_per_atom": -0.057, "structure_is_from": "Alexandria"}, {"formula": "BaMg9Zn2", "space_group": "I4_1/amd", "share_of_atoms": 0.462, "formation_energy_eV_per_atom": -0.113, "structure_is_from": "Alexandria"}, {"formula": "Mg", "share_of_atoms": 0.077}], "energy_above_that_mixture_meV_per_atom": 19}, "structure": {"cell": {"a": 5.786, "b": 14.805, "c": 7.874, "beta": 109.79}, "sites": [["Ba", "2a", 0, 0, 0], ["Mg", "2c", 0, 0, 0.5], ["Mg", "4e", 0.25, 0.25, 0], ["Mg", "8j", 0.1023, 0.3915, 0.2304], ["Mg", "8j", 0.1727, 0.1767, 0.3593], ["Zn", "2d", 0, 0.5, 0.5]], "relaxed_in": "r²SCAN", "before_relaxation": {"source": "a calculated one from the Alexandria database", "space_group": "C2/m", "cell": {"a": 5.903, "b": 14.737, "c": 7.889, "beta": 110.53}, "sites": [["Ba", "2a", 0, 0, 0], ["Mg", "2c", 0, 0, 0.5], ["Mg", "4e", 0.25, 0.25, 0], ["Mg", "8j", 0.1033, 0.3912, 0.2292], ["Mg", "8j", 0.1766, 0.1762, 0.3596], ["Zn", "2d", 0, 0.5, 0.5]]}}, "notes_on_the_results": {"notes": ["The relaxed crystal is itself among the listed phases, one from Alexandria.", "No moments survive from a start with parallel spins."]}, "run_times": {"relaxation_and_ground_state": ["The learned potential PET-MAD, first guess at the structure, which DFT may not use (13 atoms): 13 s on 4 vCPUs (AMD EPYC).", "r²SCAN single point, 2 runs (13 atoms): 13 s (108 k-points, light settings) and 28 s (36 k-points, spin-polarised) on 4 vCPUs.", "r²SCAN single point, 2 runs (13 atoms): 11 s (108 k-points, spin-polarised, light settings) and 13 s (324 k-points) on 16 vCPUs (AMD EPYC).", "r²SCAN relaxation, 2 runs (13 atoms, 4 steps): 13 s (160 k-points) and 22 s (324 k-points) on 16 vCPUs (AMD EPYC).", "r²SCAN single point with band energies (13 atoms, 160 k-points, bands at 222 k-points): 17 s on 16 vCPUs (AMD EPYC).", "Together these used 24 vCPU-minutes."]}}